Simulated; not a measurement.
{"formula": "Na2AgCrBr6", "space_group": "R3", "property": "refractive index and optical absorption", "method": {"name": "r²SCAN+U+rVV10 by independent particles, moved to HSE06's gap, without excitons, local fields, phonons or spin–orbit coupling", "program": "dft", "known_error": "We have no test on magnets, and in our tests on 54 other crystals with direct gaps over 1.2 eV, it missed the refractive index measured below the gap by 3% on average."}, "notes": ["In a magnet one shift for all transitions is crude, and those within an ion's own shell, which colour many such crystals, are missing.", "The onsets share the error of HSE06's gap. In our tests on 44 magnetic insulators of 3d metals, HSE06 missed the measured gap, mostly an edge of absorption, by 0.7 eV on average, and was usually too wide.", "Coordinates of k are in the reciprocal axes of the conventional cell.", "The remaining notes are on the crystal's structure and ground state.", "In our tests on five chlorides and bromides, the gap in r²SCAN with a U was up to 1.5 eV too narrow.", "r²SCAN+U+rVV10 can choose the wrong magnetic order, or give one to a crystal that really has none."], "caution": "The crystal's structure or ground state is in some doubt; see the notes after the results.", "values": {"refractive_index_at_long_wavelengths": 2.07, "electronic_permittivity": 4.29, "refractive_index_at_589_nm": 2.29, "refractive_index_at_589_nm_by_polarisation": {"across c": 2.27, "along c": 2.32}, "birefringence_at_long_wavelengths": 0.02, "birefringence_at_589_nm": 0.041, "abbe_number": null, "onset_of_direct_absorption_at_1_per_μm_eV": 2.53, "onset_above_band_gap_eV": 0.23, "onset_of_direct_absorption_at_10_per_μm_eV": 2.64, "direct_absorption_at_589_nm_per_μm": 0, "efficiency_of_an_ideal_solar_cell_0.5_μm_thick_by_direct_absorption_percent": 10.8}, "structure": {"cell": {"a": 7.052, "c": 18.358}, "sites": [["Na", "3a", 0, 0, 0], ["Na", "3a", 0, 0, 0.4884], ["Ag", "3a", 0, 0, 0.1963], ["Cr", "3a", 0, 0, 0.6894], ["Br", "9b", 0.0194, 0.3926, 0.4345], ["Br", "9b", 0.0569, 0.6936, 0.2743]], "relaxed_in": "r²SCAN+U+rVV10 (U = 1 eV on Cr)", "starting_structure": "a calculated one from the Alexandria database"}, "ground_state": {"method": "r²SCAN+U+rVV10", "program": "dft", "energy_above_hull_meV_per_atom": 44, "magnetic_order": "ferromagnetic", "kind_of_order_is_decided_in_this_method": false}, "notes_on_the_results": {"notes": ["Every transition is moved up by 0.88 eV, which makes the least direct gap 2.50 eV, as in HSE06. The band gap in HSE06 is 2.30 eV, and without phonons nothing is absorbed between the two.", "The transition across r²SCAN+U+rVV10's least direct gap, at the zone-boundary point k = (0, 0.5, 1), is forbidden or nearly so: its Kane energy 2|p|²/m is under 0.01 eV. The first transition at that point whose mean Kane energy is 1 eV or more lies 2.54 eV higher.", "Up to 10 eV, the mean ε₂, smoothed by 0.1 eV, has peaks of 4.6 at 2.8 eV, 3.1 at 4.7 eV and 2.7 at 5.5 eV.", "The mean index rises by 0.5618 from 656 to 486 nm, for an Abbe number of 2.3, which doesn't count, since the crystal absorbs at or near those wavelengths.", "Sunlight (AM1.5G) offers 8.9 mA/cm² above the band gap of 2.30 eV, of which a film 500 nm thick on a mirror, with no reflection at its front, absorbs 5.9 by direct transitions. With only the radiative loss of a perfect absorber with that gap, a film's efficiency would be 10.8%.", "The remaining notes are on the crystal's structure and ground state.", "The magnetic order is undecided, since the lowest states are too close to rank with confidence. The spins lie 7.1 Å or more apart and hardly couple, so they would be paramagnetic at all but the lowest temperatures.", "The gap depends on the order: in r²SCAN+U+rVV10 and on the same k-points, another state, with opposed spins and no net moment, has a gap that is 0.13 eV wider."]}, "run_times": {"this_property": ["HSE06 single point with band energies (10 atoms, 3×3×3 k-mesh, bands at 4 k-points, spin-polarised): 32 s on 16 vCPUs (Intel Xeon).", "r²SCAN+U+rVV10 single point with independent-particle optics (10 atoms, 200 k-points, 101 bands, k·p interpolation between the k-points, spin-polarised): 69 s on 16 vCPUs (Intel Xeon).", "r²SCAN+U+rVV10 single point with independent-particle optics (10 atoms, 200 k-points, 1 k-point for the optics, 24 empty bands, spin-polarised): 46 s on 16 vCPUs (Intel Xeon).", "Together these used 39 vCPU-minutes."]}}